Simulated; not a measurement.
{"formula": "CsK2As", "space_group": "Fm-3m", "property": "effective masses", "method": {"name": "r²SCAN+rVV10 without spin–orbit coupling or phonons, as the bare bands' conductivity masses, averaged over each edge's carriers at 300 K", "program": "Our DFT code and BoltzTraP2 26.3.1", "known_error": "In our tests against HSE06 with spin–orbit coupling, r²SCAN's mean masses were 8% off for the electrons of 12 semiconductors and 13% off for the holes of nine, which were mostly too light."}, "notes": ["The distance to the next band is the least at one k-point, among the states within 0.1 eV of the edge.", "Spin–orbit coupling splits a degenerate valence top, and in our tests on nine cubic crystals made the holes' density-of-states mass 1.8 times lighter.", "The remaining notes are on the crystal's structure and ground state.", "The gap in r²SCAN+rVV10 is typically 20 to 30% too narrow, by our tests."], "caution": "Some of these results are doubtful; see the notes after them.", "structure": {"cell": {"a": 8.183}, "sites": [["Cs", "4a", 0, 0, 0], ["K", "8c", 0.25, 0.25, 0.25], ["As", "4b", 0.5, 0.5, 0.5]], "relaxed_in": "r²SCAN+rVV10", "starting_structure": "a calculated one from the Alexandria database"}, "values": {"electron_mass_mₑ": 0.2, "electron_density_of_states_mass_mₑ": 0.19, "effective_density_of_conduction_states_at_300_K_per_cm3": 2.1e+18, "conduction_bottom_at": "Γ", "distance_to_the_next_conduction_band_eV": 0.75, "hole_mass_mₑ": 1.1, "hole_density_of_states_mass_mₑ": 11, "effective_density_of_valence_states_at_300_K_per_cm3": 9.6e+20, "valence_top_at": "X", "distance_to_the_next_valence_band_eV": 0.0}, "ground_state": {"method": "r²SCAN+rVV10", "program": "our DFT code", "energy_above_hull_meV_per_atom": 0, "magnetic_order": "none"}, "repeats": [{"of": "a calculation of effective masses", "report": ["Carrier masses, on the structure that our DFT code relaxed, by BoltzTraP2 on VASP's bands in r²SCAN+rVV10 without spin–orbit coupling, whose gap is 1.61 eV. They are averaged over the carriers in all of a band edge's valleys at 300 K, with one relaxation time.", "Electrons, whose edge lies at Γ: 0.20 mₑ in all directions. Their density-of-states mass, with all bands and valleys, is 0.19 mₑ. At the edge's own wavevector, the next band lies 0.82 eV higher. Among the states within 0.1 eV of the edge, that vertical distance falls to about 0.75 eV.", "Holes, whose edge lies at X: 1.16 mₑ in all directions. Their density-of-states mass, with all bands and valleys, is 11.7 mₑ. Two bands meet at the edge, to within 5 meV.", "Each run chooses its own uniform k-mesh, which here has 343 points, so part of any difference from another run may be the mesh's."], "run_times": {"this_calculation": ["BoltzTraP2, band interpolation and Boltzmann transport (4 atoms, 4 bands, 584 irreducible k-points): 26 s on 4 vCPUs (AMD EPYC)."]}}], "notes_on_the_results": {"notes": ["Two bands meet at the valence top, to within 5 meV.", "HSE06 puts the valence top at Γ, so the holes' masses may differ from these.", "The remaining notes are on the crystal's structure and ground state.", "Learned potentials relaxed some other structures of this formula and put them higher, and DFT didn't calculate them, so one may still be lower."]}, "run_times": {"this_property": ["Our DFT code, r²SCAN+rVV10 single point with band energies, 5 runs (4 atoms, 4×4×4 k-mesh): from 4 s (bands at 1 k-point) to 9 s (bands at 241 k-points) on 4 vCPUs, summing to 31 s.", "Our DFT code, r²SCAN+rVV10 single point with band energies, 2 runs (4 atoms, 4×4×4 k-mesh, bands at 320 k-points): 5 to 6 s each on 16 vCPUs (AMD EPYC).", "BoltzTraP2, band interpolation and Boltzmann transport (4 atoms, 4 bands, 591 irreducible k-points): 19 s on 4 vCPUs (AMD EPYC).", "Together these used 6.3 vCPU-minutes."]}}